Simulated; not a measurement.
{"formula": "AuNb4P2S20", "space_group": "C2/c", "property": "magnetic ground state among collinear orders", "method": {"name": "r²SCAN+rVV10", "program": "dft", "known_error": "On metals with no moment on V to Ni or in an f shell in our tests, it told rightly whether a magnet has a net moment or is an antiferromagnet in 4 of 7, gave moments to 7 of 18 that have no magnetic order, and made weak magnets' moments several times too large. Its competing phases and elements may have used any of our builds. Put on one zero, their energies agreed within 0.13 meV per atom in nine of ten, but about one magnetic run in fifty ended in another state."}, "notes": ["The moments are spins alone, and a site's is that within a sphere whose radius is about 0.4 of its atom's shortest bond.", "A label such as Nb1 counts that element's sites, in the structure's order.", "The values with spin–orbit coupling rest on a further run, with no atom moved and the spins started along c. All the others leave it out."], "caution": "Some of these results are doubtful; see the notes after them.", "structure": {"cell": {"a": 24.6, "b": 7.557, "c": 13.016, "beta": 93.06}, "sites": [["Au", "4a", 0, 0, 0], ["Nb", "8f", 0.1401, 0.434, 0.2212], ["Nb", "8f", 0.1409, 0.4415, 0.5055], ["P", "8f", 0.1019, 0.1022, 0.3625], ["S", "8f", 0.0457, 0.0927, 0.8591], ["S", "8f", 0.0683, 0.3553, 0.3572], ["S", "8f", 0.0684, 0.3732, 0.0763], ["S", "8f", 0.0692, 0.3748, 0.6354], ["S", "8f", 0.1456, 0.0949, 0.2347], ["S", "8f", 0.1504, 0.1062, 0.4943], ["S", "8f", 0.157, 0.3356, 0.8634], ["S", "8f", 0.211, 0.3621, 0.0989], ["S", "8f", 0.2121, 0.3798, 0.6419], ["S", "8f", 0.212, 0.4588, 0.3704]], "relaxed_in": "r²SCAN+rVV10", "starting_structure": "a calculated one from the Materials Project"}, "values": {"magnetic_order": "ferromagnetic", "kind_of_order_is_decided_in_this_method": false, "net_moment_μB_per_formula_unit": 1.0, "magnetisation_T": 0.019, "site_moments_μB": {"Nb1": 0.14, "Nb2": 0.13}, "spin_polarisation_at_fermi_level_percent": -99, "whole_band_gap_of_the_insulating_spin_eV": 1.72, "with_spin_orbit": {"net_spin_moment_μB_per_formula_unit": 1.0}, "without_it_on_the_same_k_points": {"net_spin_moment_μB_per_formula_unit": 1.0}, "list_of_orders": [{"order": "parallel spins", "energy_meV_per_magnetic_atom": 0}, {"order": "no moments", "energy_meV_per_magnetic_atom": 15.0}]}, "ground_state": {"method": "r²SCAN+rVV10", "program": "dft", "energy_above_hull_meV_per_atom": 0}, "notes_on_the_results": {"notes": ["By their coarse meshes of k-points, the list's energies can be several meV off.", "The polarisation is averaged over about 0.1 eV, and is negative since it favours the minority spin.", "The magnetic order is undecided, since a rougher run with opposed spins, which are slight within the atomic spheres, ended near or below parallel spins and wasn't followed up. The values are for the lowest of the other states. DFT often gives a metal weak moments that the real one lacks, so this one's may not be real.", "No state is clearly lower than this one, of those found from eight collinear starts. The list's distances and energies, per Nb, are from rougher runs with fewer k-points, on the structure relaxed from parallel spins. With the two compared states relaxed and with the full k-points, the best other state lies 14.8 meV per Nb higher. One rougher run, whose opposed spins are slight within the atomic spheres, ended 0.6 meV per Nb above parallel spins, and isn't counted among the other states. So parallel spins may lead by less or not at all.", "The ground state's Fermi level lies about 0.2 eV below a gap of about 1.3 eV, with 2 holes between them for every 54 atoms. It is a half-metal, with its gap in the majority spin."]}}